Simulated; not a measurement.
{"formula": "LaYS3", "space_group": "P2_1/m", "property": "Bader charges", "method": {"name": "r²SCAN, with Bader's analysis of the density", "program": "our DFT code", "known_error": "In our tests on over 100 crystals, our DFT code's and VASP's mean charges of an element differed by 0.01 e in the median, and by about 0.3 e at most, in perchlorates, where our DFT code's match a calculation with all the electrons."}, "notes": ["Sites are numbered by element in the order of the structure's list, and are given only where an element's atoms differ by 0.05 e or more.", "A Bader charge is not an oxidation state: in a salt it's usually smaller, and in an alloy it also counts how the atoms share the space.", "Our own script averages the atoms' charges, and gives any maximum of the density on a bond between two like atoms of a non-metal or metalloid to those atoms.", "The remaining notes are on the crystal's structure and ground state.", "The gap in r²SCAN is typically 20 to 30% too narrow, by our tests."], "structure": {"cell": {"a": 11.136, "b": 4.028, "c": 21.773, "beta": 101.27}, "sites": [["La", "2e", 0.0912, 0.25, 0.364], ["La", "2e", 0.1998, 0.25, 0.0369], ["La", "2e", 0.309, 0.25, 0.2332], ["La", "2e", 0.698, 0.25, 0.2668], ["Y", "2e", 0.03, 0.25, 0.8502], ["Y", "2e", 0.1799, 0.25, 0.5462], ["Y", "2e", 0.4469, 0.25, 0.9165], ["Y", "2e", 0.523, 0.25, 0.5876], ["S", "2e", 0.0372, 0.25, 0.2297], ["S", "2e", 0.1249, 0.25, 0.663], ["S", "2e", 0.255, 0.25, 0.8233], ["S", "2e", 0.3636, 0.25, 0.4644], ["S", "2e", 0.453, 0.25, 0.134], ["S", "2e", 0.4935, 0.25, 0.7202], ["S", "2e", 0.6438, 0.25, 0.0137], ["S", "2e", 0.6575, 0.25, 0.4016], ["S", "2e", 0.7484, 0.25, 0.6732], ["S", "2e", 0.795, 0.25, 0.8649], ["S", "2e", 0.914, 0.25, 0.5363], ["S", "2e", 0.9423, 0.25, 0.0565]], "relaxed_in": "r²SCAN", "starting_structure": "a calculated one from the Materials Project"}, "values": {"mean_charges_e": {"La": 1.94, "Y": 2.03, "S": -1.32}, "charges_of_unlike_sites_e": {"S1": -1.29, "S2": -1.31, "S3": -1.33, "S4": -1.35, "S5": -1.3, "S6": -1.29, "S7": -1.37, "S8": -1.37, "S9": -1.29, "S10": -1.3, "S11": -1.33, "S12": -1.34}, "mean_basin_volumes_Å3": {"La": 20.6, "Y": 14.5, "S": 28.2}}, "ground_state": {"method": "r²SCAN", "program": "our DFT code", "energy_above_hull_meV_per_atom": 0, "magnetic_order": "none"}, "run_times": {"this_property": ["Our DFT code, r²SCAN single point with Bader charges (40 atoms, 48 k-points): 30 s on 16 vCPUs (AMD EPYC)."]}}